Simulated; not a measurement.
{"formula": "SrScZn4", "space_group": "P6/mmm", "property": "relaxed structure and formation energy", "method": {"name": "r²SCAN", "program": "dft", "known_error": "On alloys and other crystals with few anions or none in our tests, it missed measured formation enthalpies by 0.05 eV per atom and volumes by 1.5% on average. Its competing phases and elements may have used one too. Put on one zero, their energies agreed within 0.13 meV per atom in nine of ten, but about one magnetic run in fifty ended in another state."}, "notes": ["A learned potential took the relaxation's first steps, and DFT finished it. No distortion of lower symmetry was looked for, except any that an order of spins or orbitals brings, so the crystal may be unstable against one.", "The hull is built from a list of measured and predicted phases of these elements, in the same method. Most of those were relaxed by a learned potential and then loosely by DFT, which in a few left the potential's cell as it was.", "In our tests the cohesive energies of 22 transition metals missed by 0.4 eV per atom on average, and a compound carries its elements' errors in proportion.", "The states at the Fermi level are averaged over about 0.1 eV.", "The formation energy is relative to fcc Sr (ferromagnetic in r²SCAN, unlike the real metal; the moments lower that metal by about 8 meV per Sr atom), hcp Sc (ferromagnetic in r²SCAN, unlike the real metal; the moments lower that metal by about 40 meV per Sc atom) and hcp Zn.", "Our list of phases has no other structure of this formula, so none was compared."], "structure": {"cell": {"a": 4.418, "c": 7.388}, "sites": [["Sr", "1a", 0, 0, 0], ["Sc", "1b", 0, 0, 0.5], ["Zn", "4h", "1/3", "2/3", 0.3145]], "relaxed_in": "r²SCAN", "before_relaxation": {"source": "a guess, made by putting other elements into another crystal's structure, and relaxing or resizing it with learned potentials", "space_group": "P6/mmm", "cell": {"a": 4.412, "c": 7.413}, "sites": [["Sr", "1a", 0, 0, 0], ["Sc", "1b", 0, 0, 0.5], ["Zn", "4h", "1/3", "2/3", 0.3143]]}}, "values": {"formation_energy_eV_per_atom": -0.378, "energy_above_hull_meV_per_atom": 0, "cohesive_energy_eV_per_atom": 2.33, "band_gap_eV": 0.0, "states_at_fermi_level_per_eV_per_atom": 0.45, "unenhanced_sommerfeld_coefficient_mJ_per_K2_per_mol_of_atoms": 1.07, "density_g_per_cm3": 5.24, "volume_Å3_per_atom": 20.82, "magnetic_order": "none", "dimensions_of_bonding": 3, "is_polar": false, "nearest_neighbours_Å": {"Zn–Zn": 2.55, "Sc–Zn": 2.9, "Sr–Zn": 3.45}, "neighbours": {"Sr": "12 Zn at 3.45 Å and 2 Sc at 3.69 Å", "Sc": "12 Zn at 2.90 Å and 2 Sr at 3.69 Å", "Zn": "4 Zn (3 at 2.55 and 1 at 2.74 Å), 3 Sc at 2.90 Å and 3 Sr at 3.45 Å"}, "lowest_mixture_of_other_formulas": [{"formula": "ScZn2", "space_group": "P6/mmm", "share_of_atoms": 0.5, "formation_energy_eV_per_atom": -0.407, "structure_is_by_analogy": true}, {"formula": "SrZn2", "space_group": "Imma", "share_of_atoms": 0.5, "formation_energy_eV_per_atom": -0.246, "structure_is_from": "the Materials Project"}], "energy_above_that_mixture_meV_per_atom": -52}, "notes_on_the_results": {"notes": ["The relaxed crystal is itself among the listed phases, one built by analogy with a form of SrTmZn₄.", "No lower state came from starting with parallel or opposed spins."]}, "run_times": {"relaxation_and_ground_state": ["The learned potential PET-MAD, first guess at the structure, which DFT may not use (6 atoms): 9 s on 4 vCPUs (AMD EPYC).", "r²SCAN single point, 10 runs: from 6 s (6 atoms, 75 k-points, spin-polarised) to 21 s (12 atoms, 160 k-points, spin-polarised, light settings) on 4 vCPUs (AMD EPYC), summing to 99 s.", "r²SCAN single point (12 atoms, 256 k-points, spin-polarised, light settings): 12 s on 16 vCPUs (AMD EPYC).", "r²SCAN relaxation (6 atoms, 405 k-points, 4 steps): 13 s on 4 vCPUs (AMD EPYC).", "r²SCAN relaxation (6 atoms, 847 k-points, 3 steps): 8 s on 16 vCPUs (AMD EPYC).", "r²SCAN single point with band energies (6 atoms, 486 k-points, bands at 155 k-points): 18 s on 4 vCPUs (AMD EPYC).", "Together these used 15 vCPU-minutes."]}}